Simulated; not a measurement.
{"formula": "SrMg6Ga2", "space_group": "P4/mmm", "property": "plasma frequency and Fermi velocity", "method": {"name": "r²SCAN", "program": "The DFT code and BoltzTraP2 26.3.1", "known_error": "In our tests on 28 metals, its plasma frequencies missed the measured ones by 13% in the median and were mostly too high, most of all in the magnets Fe and FeSn, at 1.7 and 2.6 times the measured."}, "notes": ["BoltzTraP2 interpolated the bands from 605 irreducible k-points. The sums over the Fermi surface are at 300 K, without spin–orbit coupling. The plasma frequency is Drude's, unscreened. All electrons are taken to have one mean free path λ, which isn't calculated. Correlations that make electrons heavier are left out."], "structure": {"cell": {"a": 4.551, "c": 10.206}, "sites": [["Sr", "1a", 0, 0, 0], ["Mg", "1b", 0, 0, 0.5], ["Mg", "1d", 0.5, 0.5, 0.5], ["Mg", "4i", 0, 0.5, 0.2816], ["Ga", "2h", 0.5, 0.5, 0.1236]], "relaxed_in": "r²SCAN", "starting_structure": "a calculated one from the Alexandria database"}, "values": {"plasma_frequency_eV": 5.19, "rms_fermi_velocity_1e5_m_per_s": 8.28, "resistivity_times_mean_free_path_1e-16_ohm_m2": 15.8, "lowest_plasma_frequency_eV": 4.95, "highest_plasma_frequency_eV": 5.31, "resistivity_times_mean_free_path_along_best_axis_1e-16_ohm_m2": 15.4, "resistivity_times_mean_free_path_along_worst_axis_1e-16_ohm_m2": 16.8}, "ground_state": {"method": "r²SCAN", "program": "dft", "energy_above_hull_meV_per_atom": 3, "magnetic_order": "none"}, "notes_on_the_results": {"notes": ["The plasma frequency is 5.31 eV in the ab plane and 4.95 along c, with a root mean square of 5.19. On their own k-mesh, these sums have 0.35 states per eV and atom at the Fermi level.", "The resistivity times λ is 15.4 × 10⁻¹⁶ Ω m² in the ab plane and 16.8 along c, with a harmonic mean of 15.8."]}, "run_times": {"this_property": ["r²SCAN single point with band energies (9 atoms, 216 k-points, bands at 50 k-points): 15 s on 4 vCPUs (AMD EPYC).", "r²SCAN single point with band energies, 6 runs (9 atoms, 216 k-points): from 7 s (bands at 105 k-points) to 15 s (bands at 320 k-points) on 16 vCPUs (AMD EPYC), summing to 68 s.", "BoltzTraP2, band interpolation and Boltzmann transport, 4 runs (9 atoms, 9 bands): from 8 s (50 irreducible k-points) to 11 s (605 irreducible k-points) on 4 vCPUs (AMD EPYC), summing to 40 s.", "Together these used 22 vCPU-minutes."]}}